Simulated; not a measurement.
{"formula": "MgMnMo2N4", "space_group": "P2/c", "property": "band gap and magnetic moments under pressure", "method": {"name": "r²SCAN, from cells of slightly less and more volume with the shape and atoms relaxed, at 0 K", "program": "dft", "known_error": "In our tests of r²SCAN on nine mostly stiff crystals without moments, the gap's dE/d ln V was on average 1.0 eV from the measured one and its dE/dP 7 meV per GPa, though a soft crystal's error per GPa can be many times that, and those tests say nothing of a magnet's slopes."}, "notes": ["The remaining notes are on the crystal's structure and ground state.", "r²SCAN can choose the wrong magnetic order, or give one to a crystal that really has none."], "caution": "Some of these results are doubtful; see the notes after them.", "structure": {"cell": {"a": 10.93, "b": 2.896, "c": 5.026, "beta": 90.03}, "sites": [["Mg", "2e", 0, 0.2499, 0.25], ["Mn", "2f", 0.5, 0.2094, 0.25], ["Mo", "4g", 0.248, 0.2503, 0.2504], ["N", "4g", 0.1283, 0.25, 0.5834], ["N", "4g", 0.3668, 0.2522, 0.5836]], "relaxed_in": "r²SCAN", "starting_structure": "a calculated one from the Open Quantum Materials Database"}, "values": {"gap_slope_with_pressure_meV_per_GPa": null, "gap_slope_with_log_volume_eV": null, "least_direct_gap_slope_with_log_volume_eV": 3.14, "log_moment_slope_with_log_volume": 0.41, "hydrostatic_bulk_modulus_GPa": 255}, "ground_state": {"method": "r²SCAN", "program": "dft", "energy_above_hull_meV_per_atom": 51, "band_gap_eV": 0.88, "magnetic_order": "antiferromagnetic"}, "notes_on_the_results": {"notes": ["With 2% less and more volume (steps of 0.02 in ln V), and the shape and atoms relaxed, in the same magnetic order, the pressure changes by +5.32 and −4.88 GPa, which is a bulk modulus of 255 GPa. Each 1% of volume changes a by 0.34%, b by 0.33% and c by 0.33%, and the angles too.", "The r²SCAN gap changes by +5 meV when squeezed and by −27 meV when stretched. Those make no single slope, as the bottom of the conduction bands moves to another k-point when squeezed. The squeezed side alone gives a dE/d ln V of −0.24 eV and the stretched side −1.33, and neither counts as a result.", "The least direct gap changes by −66 meV when squeezed and by +60 meV when stretched, so its dE/d ln V is 3.14 eV and its dE/dP is −12.3 meV per GPa.", "The integral of the spin density's size, which is 0.57 μB per atom, changes by −0.84% when squeezed and by +0.80% when stretched, so d ln m/d ln V is 0.41.", "The remaining notes are on the crystal's structure and ground state.", "The crystal's relaxation began in space group P-3m1 with 8 atoms in the primitive cell, and didn't keep that symmetry.", "A non-collinear magnetic order, of which none was calculated, is likely to be lower.", "Without a U, the gap in r²SCAN of a compound with moments on an open d shell can be several times too narrow."]}, "run_times": {"this_property": ["r²SCAN relaxation in a fixed cell, 7 runs (32 atoms, 120 k-points, spin-polarised): from 30 s (1 step) to 1.8 min (4 steps) on 16 vCPUs, summing to 7.0 min.", "r²SCAN single point with band energies, 3 runs (32 atoms, 120 k-points, spin-polarised): from 17 s (bands at 36 k-points) to 37 s (bands at 38 k-points) on 16 vCPUs, summing to 89 s.", "Together these used 2.3 vCPU-hours."]}}